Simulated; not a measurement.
{"formula": "K3Ag3As2", "space_group": "R-3m", "property": "point defect", "of": {"defect": "Mn on Ag's site"}, "method": {"name": "r²SCAN+rVV10 supercell at one k-point, searched from several starting structures in PBEsol, corrected for its size, and set against HSE06's band edges", "program": "VASP 6.6.1, with our DFT code for the band edges and the permittivity, and pydefect 0.10.1 for the correction", "known_error": "Twenty-nine levels of Ti to Cu, nearly all in tetrahedral semiconductors, were 0.2 eV from measured ones on average, but both in gaps of over 3.5 eV were 0.8 too high; formation energies were 0.5 eV off for Schottky and Frenkel pairs, nearly all in halides, and a like calculation of neutral oxygen vacancies was 0.8 eV off."}, "notes": ["Charges from +4 to −2 were calculated, in a supercell of 48 atoms whose images lie 11.5 Å apart. There, at one mean-value k-point, away from Γ, VASP relaxed 39 defect structures with PBEsol, and then, with r²SCAN+rVV10, the best at each charge that the defect held. A relaxation stops, often at its first step in the second functional, once it is predicted to gain under 4 meV more in the first or 8 meV in the second, and that gain is counted. One that runs out of steps may have up to 50 meV left. The size correction (after Kumagai and Oba) uses a static permittivity of 11.6 to 11.9 by axis.", "Where Mn has a partly filled d or f shell, its levels are less sure, since r²SCAN misplaces such a shell.", "Only the nearest neighbours are listed, so longer bonds may be left out.", "The remaining notes are on the crystal's structure and ground state.", "The gap in r²SCAN+rVV10 is typically 20 to 30% too narrow, by our tests."], "caution": "Some of these results are doubtful; see the notes after them.", "structure": {"cell": {"a": 5.909, "c": 21.313}, "sites": [["K", "3a", 0, 0, 0], ["K", "6c", 0, 0, 0.4089], ["Ag", "9d", 0.5, 0, 0.5], ["As", "6c", 0, 0, 0.2557]], "relaxed_in": "r²SCAN+rVV10", "starting_structure": "a measured one from the Crystallography Open Database"}, "values": {"host_band_gap_eV": 1.64, "stable_charges": [1, 0], "transition_levels": [{"charges": "+1/0", "above_valence_band_eV": 0.89, "below_conduction_band_eV": 0.75}], "formation_energy_with_fermi_level_at_valence_band_top_eV": {"+1": 0.26, "0": 1.15, "-1": 3.31}, "formation_energy_with_fermi_level_in_mid_gap_eV": 1.08, "growth_for_these_energies": {"favours_the_defect": "most", "chemical_potentials_from_elements_at_0_K_eV": {"Mn": -0.62, "Ag": 0.0}, "in_equilibrium_with": ["elemental Ag", "solid K₂AgAs from the Materials Project", "solid KMnAs from the Materials Project"]}, "unpaired_electrons": {"+1": 5, "0": 4}, "capture_of_a_carrier": {"charge_before": 0, "captures": "hole", "zero_phonon_line_eV": 0.89, "relaxation_energy_eV": 0.13, "mean_phonon_energy_meV": null, "huang_rhys_factor": null, "classical_barrier_to_nonradiative_capture_eV": null, "emission_peak_if_radiative_eV": 0.75, "emission_width_at_300_K_eV": 0.2}}, "ground_state": {"method": "r²SCAN+rVV10", "program": "our DFT code", "energy_above_hull_meV_per_atom": 0, "magnetic_order": "none"}, "notes_on_the_results": {"notes": ["Aligned by the mean electrostatic potential, HSE06's valence-band top lies 0.26 eV below r²SCAN+rVV10's, and its conduction-band bottom 0.10 eV above r²SCAN+rVV10's, whose gap is 1.28 eV with the supercell's settings. Unless it is said below, a deep level stays put while those edges move, so its depth changes by that edge's shift.", "At a charge of +1, with five unpaired electrons and 95% of the atoms' spin on one Mn, it has 2 As at 2.46 Å and 4 Ag at 2.86 to 2.88 Å, where Ag had 2 As at 2.55 Å and 4 Ag at 2.95 Å. At a charge of 0, with four unpaired electrons and 97% of the atoms' spin on one Mn, it has 2 As at 2.44 Å and 4 Ag at 2.88 Å, where Ag had 2 As at 2.55 Å and 4 Ag at 2.95 Å.", "At a charge of 0 the defect can capture a hole from the valence-band top, which frees 0.89 eV. The atoms then move, by 1.8 amu^½ Å in mass-weighted distance, and give 0.13 eV to phonons, so the emission peaks at 0.75 eV. Of that relaxation, 0.08 eV is the correction for the cell's size, mostly for the ions' polarisation beyond it. The motion and its forces are only those within the cell. They relax too little within the cell for the phonons' energy to be told from noise, but by a classical estimate the band is 0.20 eV wide at half its height at 300 K. As it came, that energy is 17 meV, for a Huang–Rhys factor of 7.9, which is only for information. The two states' parabolas cross 1.1 eV up, which is the classical barrier to capture without light. Any error in HSE06's gap passes into these energies. This isn't the light of a transition within Mn's own d or f shells, which wasn't calculated. With so little relaxation the barrier can't be told from noise either. In our tests in GaN, this method's emission peaks were 0.15 to 0.9 eV too low.", "With the Fermi level at the valence-band top, the formation energy is 1.99 eV at a charge of +2. By these runs that charge is never stable, and in a larger cell the defect may not keep it.", "Elemental Mn is taken as antiferromagnetic, body-centred cubic δ-Mn. That came out below α-Mn, the real form at room temperature, in the collinear magnetic orders that we calculated."]}, "run_times": {"this_property": ["Our DFT code, r²SCAN single point, 2 runs (8 atoms): 6 s (50 k-points) and 6 s (196 k-points) on 4 vCPUs (AMD EPYC).", "Our DFT code, r²SCAN single point with band energies, 2 runs (8 atoms, 50 k-points): 4 s (bands at 12 k-points) and 7 s (bands at 48 k-points) on 4 vCPUs (AMD EPYC).", "Our DFT code, HSE06 single point with band energies (8 atoms, 108 k-points, bands at 2 k-points): 78 s on 16 vCPUs (AMD EPYC).", "Our DFT code, r²SCAN single point with band energies (8 atoms, 108 k-points, bands at 4 k-points): 8 s on 4 vCPUs (AMD EPYC).", "Our DFT code, r²SCAN DFPT Γ-point phonons, permittivity and Born charges with their ground state (8 atoms, 128 k-points, further k-points of its own for the field's response): 62 s on 16 vCPUs (AMD EPYC).", "pydefect, finite-size charge corrections, 41 runs: 2 to 4 s each on 4 vCPUs, summing to 99 s.", "Its runs, timed or not, include those on the perfect crystal, and any on an element, but not those behind its hull of competing phases."]}}